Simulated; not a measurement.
{"layers_of": "O", "formula": "O", "series": "Only the coverage changes.", "face": "NiSi(010)", "about": "Part of a network of reactions for the thermal atomic layer deposition of NiSi on itself. The slab was cut from the crystal at rev-vdW-DF2's lattice (a = 5.156, b = 3.364, c = 5.600 Å), and is 6.7 Å thick, with its lowest 40% of atoms held and Ni and Si outermost. In rev-vdW-DF2 its surface energy is 16% above that of the lowest face that was tried, (111), at chemical potentials midway between those of the film's equilibria with its two neighbouring solids. In rev-vdW-DF2's tests of this slab with Cl, CO and an adatom, a finer k-mesh than the energies' moved an energy of adsorption by up to 0.01 eV (0.9%), a wider cell (where the site was the same) by 0.05 eV (3.9%), and more held layers by 0.03 eV (2.3%), where the percentages are of those energies' mean size. Large adsorbates in the wide cell also shift the top atoms sideways, by up to 0.5 Å, which those tests don't cover. ", "method": "Plane-wave PAW DFT in our DFT code. rev-vdW-DF2 made the structures and vibrations, from starts that learned potentials proposed, and r²SCAN+rVV10, optB88-vdW and RPBE are single points on those structures. optB88-vdW is close kin to rev-vdW-DF2, so their agreement shows little. RPBE has no dispersion, so it binds large fragments too weakly, to the slab and to each other. A star marks what is adsorbed. Energies are electronic, with no zero-point energy unless they say so. PET-MAD ran with D3 dispersion. The slab is Ni40Si40, with its lowest 32 atoms held, in a cell of 1.16 nm² by 22.5 Å, with a dipole correction. Its k-mesh is 2×2 shifted for structures and 3×3 shifted for energies, which are extrapolated from a Gaussian smearing of 0.2 eV. Each energy had a search for lower electronic states. rev-vdW-DF2's also tested for a magnet, and the other methods have spin only where it found one. Each layer is the lowest that was found with every copy whole and touching the slab, and with no atom of the slab over about 1.8 Å from its site. It has to repeat with the cell, so an order that doesn't fit is missed. Copies may not come within bonding distance, of about 1.25 single bonds, except by metal, Si or B atoms, or as bare P. Nothing here tests a layer against breaking up, or against a compound of the film.", "known_errors": ["Against 9 binding energies of H, O and small molecules on Ru, Rh and Ir, derived from measurements, the mean absolute error was 0.33 eV (29% of the mean size) in rev-vdW-DF2, 0.49 (43%) in r²SCAN+rVV10, 0.33 (29%) in optB88-vdW and 0.29 (25%) in RPBE. In rev-vdW-DF2, all of them were too strong. RPBE's error is mostly that of NH₃ and two alkanes, which it binds too weakly or not at all. In rev-vdW-DF2, 7 differences between them of over 0.2 eV (0.61 on average) were 25% off, and 100% had the right sign. So rev-vdW-DF2 missed our pass mark (0.2 eV and 25%, with differences under 50% off and 85% right in sign). Trends between faces are barely tested. No measured case had a halogen, a precursor or a large ligand, or was on Mo or a compound.", "Against the 7 densest layers seen in vacuum on Ru and Rh, the mean absolute error was 0.10 of a layer (17% of the mean size) in rev-vdW-DF2, 0.14 (23%) in r²SCAN+rVV10, 0.10 (17%) in optB88-vdW and 0.08 (14%) in RPBE. Ours end where one more molecule binds by under 30 kT, partly at assumed temperatures, and Cl's and Br's were 56% and 31% too dense in rev-vdW-DF2, though slow sticking may limit the measured ones. Against 2 measured falls of binding with coverage on Ru, the mean absolute error was 0.18 eV (41% of the mean size) in rev-vdW-DF2, 0.15 (34%) in r²SCAN+rVV10, 0.18 (40%) in optB88-vdW and 0.07 (16%) in RPBE. So rev-vdW-DF2 met our pass mark (20% in the layers, and 0.2 eV and 50% in the falls). No measured case was of a large ligand, or on Mo or a compound.", "For 42 random fragments and faces, a search twice as long from another seed differed by 0.010 eV a copy on average over 216 counts (4% of their mean change with coverage), and 0.24 at worst, where no atom of the slab had moved by over 0.8 Å. Where one had, it was 0.037 eV a copy on average over 69 counts (11% of their mean change with coverage), and 0.23 at worst.", "In 54 random cases with no spin in the narrower cells, VASP's r²SCAN+rVV10 gave the changes in a copy's mean energy with coverage within 0.011 eV of this program's on average (2.4% of their mean size), and 0.05 eV at worst."], "search": "At each count the learned potential PET-MAD began 64 to 96 relaxations, of ordered and random arrangements and of changes to the lowest. Another learned potential also ranked the lowest, with short anneals. DFT relaxed up to 4 of each count, and a lower one may exist.", "reaction": "½ O2(g) → O*", "how_to_read": "A further copy's energy is the mean for those added since the row before. Structures have z from the clean slab's highest atom. Only the last listed copy vibrates, with everything else still, and it needn't be a typical one.", "clean_face_in_rev-vdW-DF2": {"sides_Å": [[11.2, 0.0], [-5.6, 10.31]], "repeats_of_its_smallest_cell": 4, "work_function_eV": 5.01, "highest_atoms_Å": "Si 0.46 4.22 -1.63; Si 6.07 4.22 -1.63; Si 0.46 9.38 -1.63; Si 6.07 9.37 -1.63; Si 2.33 1.64 -1.63; Si 7.93 1.64 -1.63; Si 2.33 6.80 -1.62; Si -3.27 6.80 -1.63; Ni 4.52 2.54 -1.64; Ni -1.08 2.54 -1.64; Ni 4.52 7.70 -1.64; Ni -1.08 7.70 -1.64; Ni 3.88 5.13 -1.64; Ni -1.72 5.12 -1.64; Ni 3.88 10.28 -1.64; Ni -1.72 10.28 -1.65; Si 5.20 0.91 -0.01; Si -0.39 0.91 -0.01; Si 5.21 6.07 -0.01; Si -0.39 6.07 -0.01; Si 3.19 3.49 0.00; Si 8.79 3.49 0.00; Si 3.19 8.65 0.00; Si -2.41 8.65 0.00; Ni 1.06 2.65 -0.09; Ni 6.66 2.65 -0.09; Ni 1.06 7.81 -0.09; Ni 6.66 7.81 -0.09; Ni 1.74 0.07 -0.09; Ni 7.34 0.07 -0.09; Ni 1.74 5.23 -0.09; Ni 7.34 5.23 -0.09"}, "layers": [{"copies": 1, "per_nm²": 0.9, "each_further_copy_eV": {"rev-vdW-DF2": -3.66, "r²SCAN+rVV10": -3.82, "optB88-vdW": -3.74, "RPBE": -3.25, "range": "0.57 eV, 16% of their mean size (0.16 eV without RPBE)", "signs": "agree"}, "in_rev-vdW-DF2": {"copies_by_their_bonds": {"O to 2 Si": 1}, "bonds_to_the_slab_Å": {"O–Si": "1.72"}, "mean_bader_charge_e": -1.57, "work_function_eV": 5.08, "largest_move_of_a_slab_atom_Å": 0.37, "the_last_copy's_wavenumbers_cm-1": "204 510 537", "structure_Å": "O -1.40 2.35 1.04"}}, {"copies": 4, "per_nm²": 3.5, "each_further_copy_eV": {"rev-vdW-DF2": -3.65, "r²SCAN+rVV10": -3.83, "optB88-vdW": -3.75, "RPBE": -3.24, "range": "0.59 eV, 16% of their mean size (0.18 eV without RPBE)", "signs": "agree"}, "mean_of_all_copies_eV": {"rev-vdW-DF2": -3.65, "r²SCAN+rVV10": -3.82, "optB88-vdW": -3.75, "RPBE": -3.24}, "in_rev-vdW-DF2": {"copies_by_their_bonds": {"O to 2 Si": 4}, "bonds_to_the_slab_Å": {"O–Si": "1.70 to 1.74"}, "to_the_nearest_other_copy_Å": "2.76 to 5.35", "mean_bader_charge_e": -1.58, "work_function_eV": 5.23, "largest_move_of_a_slab_atom_Å": 0.54, "the_last_copy's_wavenumbers_cm-1": "214 517 558", "structure_Å": "O 3.99 10.05 0.85; O 4.20 2.37 1.05; O 4.15 7.32 1.26; O -1.34 5.08 1.09"}}, {"copies": 8, "per_nm²": 6.9, "mean_of_all_copies_eV": {"rev-vdW-DF2": -3.59, "r²SCAN+rVV10": -3.76, "optB88-vdW": -3.69, "RPBE": -3.16}, "in_rev-vdW-DF2": {"copies_by_their_bonds": {"O to 2 Si": 7, "O to 2 Ni and 1 Si": 1}, "bonds_to_the_slab_Å": {"O–Ni": "1.94 to 1.95", "O–Si": "1.65 to 1.74"}, "to_the_nearest_other_copy_Å": "2.64 to 2.70", "mean_bader_charge_e": -1.54, "work_function_eV": 5.5, "largest_move_of_a_slab_atom_Å": 0.91, "the_last_copy_is_bonded": "O to 2 Ni and 1 Si", "the_last_copy's_wavenumbers_cm-1": "353 385 694", "structure_Å": "O 4.38 2.43 0.84; O 4.20 7.28 1.21; O -1.52 4.88 1.10; O -1.02 7.50 0.84; O -1.89 2.27 1.21; O 3.67 9.92 1.13; O -1.58 10.07 1.04; O 0.43 1.01 0.82"}}, {"copies": 12, "per_nm²": 10.4, "mean_of_all_copies_eV": {"rev-vdW-DF2": -3.56, "r²SCAN+rVV10": -3.75, "optB88-vdW": -3.65, "RPBE": -3.1}, "in_rev-vdW-DF2": {"copies_by_their_bonds": {"O to 2 Si": 8, "O to 2 Ni and 1 Si": 4}, "bonds_to_the_slab_Å": {"O–Ni": "1.92", "O–Si": "1.64 to 1.69"}, "to_the_nearest_other_copy_Å": "2.54 to 2.67", "mean_bader_charge_e": -1.5, "work_function_eV": 6.08, "largest_move_of_a_slab_atom_Å": 0.91, "the_last_copy_is_bonded": "O to 2 Ni and 1 Si", "the_last_copy's_wavenumbers_cm-1": "375 392 713", "structure_Å": "O -1.70 9.86 1.28; O 9.25 2.18 1.18; O 3.90 9.86 1.28; O 3.90 4.71 1.28; O -1.95 7.33 1.18; O -1.70 4.71 1.28; O 3.65 7.33 1.18; O 0.46 1.10 0.80; O 0.46 6.26 0.80; O 6.06 6.26 0.80; O 3.65 2.18 1.18; O 6.06 1.10 0.80"}}, {"copies": 13, "per_nm²": 11.3, "mean_of_all_copies_eV": {"rev-vdW-DF2": -3.49, "r²SCAN+rVV10": -3.69, "optB88-vdW": -3.59, "RPBE": -3.03}, "in_rev-vdW-DF2": {"copies_by_their_bonds": {"O to 2 Si": 8, "O to 2 Ni and 1 Si": 5}, "bonds_to_the_slab_Å": {"O–Ni": "1.88 to 2.00", "O–Si": "1.63 to 1.68"}, "to_the_nearest_other_copy_Å": "2.53 to 2.66", "mean_bader_charge_e": -1.49, "work_function_eV": 6.23, "largest_move_of_a_slab_atom_Å": 0.93, "the_last_copy_is_bonded": "O to 2 Ni and 1 Si", "the_last_copy's_wavenumbers_cm-1": "369 424 730", "structure_Å": "O 7.58 3.69 0.79; O -1.92 7.18 1.19; O 0.62 1.03 0.84; O 6.00 6.35 0.80; O 3.98 4.62 1.26; O 3.65 2.08 1.16; O 3.50 7.22 1.13; O -1.74 9.75 1.23; O 4.15 9.67 1.30; O 6.05 0.98 0.80; O -1.22 4.55 1.46; O 9.42 1.95 1.43; O 0.56 6.30 0.76"}}, {"copies": 14, "per_nm²": 12.1, "mean_of_all_copies_eV": {"rev-vdW-DF2": -3.44, "r²SCAN+rVV10": -3.65, "optB88-vdW": -3.54, "RPBE": -2.96}, "in_rev-vdW-DF2": {"copies_by_their_bonds": {"O to 2 Si": 8, "O to 2 Ni and 1 Si": 6}, "bonds_to_the_slab_Å": {"O–Ni": "1.87 to 2.01", "O–Si": "1.64 to 1.70"}, "to_the_nearest_other_copy_Å": "2.57 to 2.62", "mean_bader_charge_e": -1.48, "work_function_eV": 6.32, "largest_move_of_a_slab_atom_Å": 0.93, "the_last_copy_is_bonded": "O to 2 Si", "the_last_copy's_wavenumbers_cm-1": "275 555 825", "structure_Å": "O 7.67 3.67 0.70; O 4.08 9.50 1.30; O -1.12 4.43 1.37; O 6.17 0.88 0.82; O 2.07 3.67 0.70; O 0.49 6.40 0.79; O 3.53 7.00 1.14; O 3.78 1.81 1.39; O 6.09 6.40 0.79; O 4.48 4.43 1.37; O -1.52 9.50 1.30; O -2.07 7.00 1.14; O 0.56 0.88 0.82; O 9.38 1.81 1.39"}}, {"copies": 16, "per_nm²": 13.9, "mean_of_all_copies_eV": {"rev-vdW-DF2": -3.35, "r²SCAN+rVV10": -3.58, "optB88-vdW": -3.45, "RPBE": -2.86}, "in_rev-vdW-DF2": {"copies_by_their_bonds": {"O to 2 Si": 8, "O to 2 Ni and 1 Si": 8}, "bonds_to_the_slab_Å": {"O–Ni": "1.90 to 1.95", "O–Si": "1.63 to 1.66"}, "to_the_nearest_other_copy_Å": "2.60 to 2.61", "mean_bader_charge_e": -1.46, "work_function_eV": 6.48, "largest_move_of_a_slab_atom_Å": 0.94, "the_last_copy_is_bonded": "O to 2 Si", "the_last_copy's_wavenumbers_cm-1": "282 569 789", "structure_Å": "O 4.69 4.10 1.33; O -3.39 8.75 0.78; O 7.81 3.59 0.78; O -1.84 6.68 1.35; O 4.69 9.26 1.33; O -0.91 4.10 1.33; O 2.21 8.75 0.78; O 2.21 3.59 0.78; O 6.23 1.00 0.71; O 3.76 1.52 1.35; O 0.63 6.15 0.71; O 9.36 1.52 1.35; O 0.63 1.00 0.71; O -0.91 9.26 1.33; O 6.23 6.15 0.71; O 3.76 6.68 1.35"}}, {"copies": 20, "per_nm²": 17.3, "mean_of_all_copies_eV": {"rev-vdW-DF2": -3.16, "r²SCAN+rVV10": -3.38, "optB88-vdW": -3.28, "RPBE": -2.66}, "in_rev-vdW-DF2": {"copies_by_their_bonds": {"O to 2 Ni and 1 Si": 8, "O to 2 Si": 8, "O to 2 Ni and 2 Si": 3, "O to 3 Ni and 1 Si": 1}, "bonds_to_the_slab_Å": {"O–Ni": "1.90 to 2.17", "O–Si": "1.61 to 1.95"}, "to_the_nearest_other_copy_Å": "2.50 to 2.69", "copies_under_a_slab_atom": 5, "mean_bader_charge_e": -1.48, "work_function_eV": 6.16, "moment_of_the_cell_μB": 0.46, "largest_move_of_a_slab_atom_Å": 1.59, "the_last_copy_is_bonded": "O to 2 Si", "the_last_copy's_wavenumbers_cm-1": "283 588 816", "structure_Å": "O 0.72 0.93 1.12; O 9.83 2.13 2.22; O -3.35 8.86 0.90; O 6.38 6.18 1.22; O 4.05 6.02 -0.04; O 6.53 1.11 0.85; O 8.14 3.77 0.85; O -0.82 4.73 2.11; O 2.30 3.61 0.69; O -0.85 9.62 1.52; O -1.50 7.18 1.64; O -0.67 5.82 -0.39; O 4.06 1.81 1.61; O 4.92 3.50 -0.13; O 4.36 4.52 2.16; O 1.17 6.45 1.31; O -0.55 3.35 -0.04; O 9.48 0.81 0.01; O 4.27 9.71 2.12; O 4.09 7.19 2.24"}}], "denser_layers": "With 21 copies PET-MAD's relaxations left no such layer: two copies came within bonding distance (19 starts); one of the slab's atoms left its site (13 starts). DFT didn't try that count. So the last row is where the search ended, and a real layer may saturate before or after it.", "lower_structures": ["In rev-vdW-DF2, with 20 in the cell, a start in which one of the slab's atoms left its site ended 1.48 eV a cell lower, so that layer is at best metastable."], "whether_the_methods_agree_on_further_copies": {"margin_eV": 0.05, "on_each_member's_sign": {"agree": 2, "disagree": 0}, "on_each_pair's_order": {"agree": 0, "disagree": 0, "too_close_to_tell": 1}}, "doubts": ["Some of these results are doubtful; see the notes after them."], "notes_on_the_results": {"doubts": ["The layer of 20 has a moment in r²SCAN+rVV10 that differs from rev-vdW-DF2's by over 2 μB, so that energy may include the slab's own magnetism.", "With 8, 12, 13, 14, 16, 20 in the cell, atoms of the slab move by up to 1.6 Å, which the listed structures don't show. So those energies include a lifting of atoms or a rebuilding of the face, which wasn't searched for itself. They can lie several eV a cell above the lowest, so no further copy's energy is listed between such a row and the next."]}, "run_times": ["a search for a fragment's layers with the learned potential PET-MAD (104 atoms): 2,700 s on 16 vCPUs (AMD EPYC).", "anneals by molecular dynamics, and relaxations with a learned potential, and not DFT, 8 runs (81 to 100 atoms): 88 to 132 s each on one shared H100.", "relaxations with a learned potential, and not DFT, 8 runs (81 to 100 atoms): 1 to 3 s each on one shared H100.", "rev-vdW-DF2 relaxation of a slab in our DFT code, 31 runs (80 to 100 atoms): 40 to 569 s each on 16 vCPUs (AMD EPYC, Intel Xeon).", "rev-vdW-DF2 single point on a slab in our DFT code, with a search for lower electronic states, 10 runs (80 to 100 atoms): 25 to 1,919 s each on 16 vCPUs (AMD EPYC, Intel Xeon).", "r²SCAN+rVV10 single point on a slab in our DFT code, with a search for lower electronic states, 9 runs (80 to 100 atoms): 113 to 2,506 s each on 16 vCPUs (AMD EPYC, Intel Xeon).", "optB88-vdW single point on a slab in our DFT code, with a search for lower electronic states, 9 runs (80 to 100 atoms): 48 to 288 s each on 16 vCPUs (AMD EPYC, Intel Xeon).", "RPBE single point on a slab in our DFT code, with a search for lower electronic states, 9 runs (80 to 100 atoms): 28 to 431 s each on 16 vCPUs (AMD EPYC, Intel Xeon).", "rev-vdW-DF2 force constants of an adsorbate by finite differences in our DFT code, 8 runs (81 to 100 atoms): 76 to 168 s each on 16 vCPUs (AMD EPYC, Intel Xeon)."]}